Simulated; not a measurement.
{"formula": "Cs2ZnSn", "space_group": "Cmcm", "property": "Bader charges", "method": {"name": "r²SCAN, with Bader's analysis of the density", "program": "our DFT code", "known_error": "In our tests on over 100 crystals, our DFT code's and VASP's mean charges of an element differed by 0.01 e in the median, and by about 0.3 e at most, in perchlorates, where our DFT code's match a calculation with all the electrons."}, "notes": ["A Bader charge is not an oxidation state: in a salt it's usually smaller, and in an alloy it also counts how the atoms share the space.", "Our own script averages the atoms' charges, and gives any maximum of the density on a bond between two like atoms of a non-metal or metalloid to those atoms.", "The values leave out spin–orbit coupling."], "structure": {"cell": {"a": 12.083, "b": 8.257, "c": 7.077}, "sites": [["Cs", "8g", 0.1645, 0.3384, 0.25], ["Zn", "4a", 0, 0, 0], ["Sn", "4c", 0, 0.7727, 0.25]], "relaxed_in": "r²SCAN", "starting_structure": "a calculated one from the Open Quantum Materials Database"}, "values": {"mean_charges_e": {"Cs": 0.67, "Zn": -0.27, "Sn": -1.07}, "mean_basin_volumes_Å3": {"Cs": 44.5, "Zn": 32.8, "Sn": 54.8}}, "ground_state": {"method": "r²SCAN", "program": "our DFT code", "energy_above_hull_meV_per_atom": 0, "magnetic_order": "none"}, "notes_on_the_results": {"notes": ["The remaining notes are on the crystal's structure and ground state.", "At its size, the gap in r²SCAN is typically 20 to 40% too narrow, by our tests, and can be under half the real one."]}, "run_times": {"this_property": ["Our DFT code, r²SCAN single point with Bader charges (8 atoms, 120 k-points): 48 s on 4 vCPUs (Intel Xeon)."]}}